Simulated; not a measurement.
{"material": "amorphous SiO₂/largely crystalline HfO₂ with an oxide layer of 50% Al and 50% Be, at 3.6×10¹⁴ cations/cm²", "family": "thinner and thicker dipole layers between amorphous silica and largely crystalline hafnia", "design": {"dopant": "Be", "codopant": "Al", "share": 50, "cations": 4}, "added_cations_1e14_per_cm2": {"Al": 1.81, "Be": 1.81}, "method": "Learned potentials made this structure. NEP89 quenched the two films, and PET-MAD relaxed them, and then, with every mass set to 25 u, melted the middle of the stack at 5000 K, held it at 3200 K for 4.5 ps, cooled it to 1400 K in 9 ps and then to 100 K, and relaxed it. r²SCAN at 500 eV (PAW, Γ point, dipole correction) then relaxed it for up to 12 steps, towards 0.12 eV/Å. Atoms tagged 0 stayed where the potentials put them, and those tagged 2 moved as one body. The undoped stacks' and crystalline oxides' values were calculated beforehand in the DFT code, with the same PAW files. A threshold shift is the vacuum step of a blank, which is the same stack with a layer of HfO₂, less this stack's. The blank's layer has as many cations as this one. What HSE06 adds to the blank is taken from a blank with eight. No cell was tested for whether bonds still join the silica to the hafnia.", "check_against_measurements": "At this dose the method failed its check. With La, Al and Y, mean shifts from the blank were 0.165 V off, where predicting no shift gives 0.166, though the three came out in the measured order. From the stack with no layer, which wasn't the check's zero, they were 0.05 V off. The measured values were interpolated or scaled from other doses, and the other elements and quantities are unchecked at this one. Measured with Al alone, in other stacks: +40 mV for each 10¹⁴/cm² (Suarez-Segovia et al., IEEE Electron Device Letters), and +0.12 V for 0.56 nm of its oxide (Zheng et al., IEEE Transactions on Electron Devices, 2022). No measured shift was compared for Be.", "limits": "There is no silicon channel, gate metal or fixed charge, and the layer was put at the interface by hand. The potentials have no explicit long-range electrostatics. PET-MAD's energies favour large dipoles more than r²SCAN's do, so it probably exaggerates differences between layers. The slab's free faces can set its gap. The melt's height is fixed by an assumed volume for each oxide, which the added thickness mostly repeats.", "note": "This is one small glass. Its step scatters from glass to glass by 0.6 to 1.2 V, depending on the layer, so only the mean of many is a prediction. A state's shares are as the DFT code divides it among the atoms, and another division would give other shares.", "zero_of_the_shifts": "The blank only adds HfO₂ to HfO₂, which should shift nothing, yet its vacuum step lies 0.21 ± 0.05 V from that of the stack with no layer, for an unknown cause. So the zero of these shifts is unsure by about that much, and those from the blank were mostly more negative than the measured ones.", "threshold_shift_of_all_cells_V": {"mean": 0.135, "standard_error": 0.071, "cells": 126, "mean_from_the_stack_with_no_layer": 0.341}, "r2SCAN": {"vacuum_step_hafnia_less_silica_eV": -1.764, "slab_gap_eV": 4.279, "highest_filled_state_shares": {"Si": 0.01, "O": 0.96, "Hf": 0.03, "Be": 0.0, "Al": 0.0}, "lowest_empty_state_shares": {"Si": 0.0, "O": 0.43, "Hf": 0.57, "Be": 0.0, "Al": 0.0}, "threshold_shift_V": 0.178, "largest_force_left_eV_per_angstrom": 0.098, "dopants": {"Al": {"effective_coordination_number": 3.8, "oxygen_bond_angstrom": 1.777, "share_of_its_oxygens_on_Si": 0.57, "share_of_its_oxygens_on_Hf": 0.43}, "Be": {"effective_coordination_number": 3.43, "oxygen_bond_angstrom": 1.622, "share_of_its_oxygens_on_Si": 0.29, "share_of_its_oxygens_on_Hf": 0.86}}, "Si_O_Si_bridges": 42, "oxygens_on_one_Si": 12, "O_O_bonds": 0}, "structure_from_the_learned_potentials": {"cell_angstrom": [10.5, 10.5, 27.0], "elements": "Si Si Si Si O Si O O O O O O O O Si O Si O O O O Si Si O Si O Si Si O Si O Si O O Si O O Si Si O Si O O O Si O Si O O O O O O O O Si O O O Si O O O O O O Si O O O Si O O O O Hf Hf Hf O O Hf O Hf O Hf O O Hf O O Hf Hf O O Hf Hf O O Hf Hf O O O O Hf O O Hf O Hf O O Hf O O O O O O O Hf O O O O Hf Hf O O O O O Hf Hf O O O O O O O O Hf Hf O O Be Al O Be O Al O", "tags": "101101010100101010011001100100000010100100011100110111110010110101011110122222222111122111122121111111221112212121212212111211212211122212122222111111111", "positions_angstrom": [[4.253, 1.065, 10.806], [0.029, 0.477, 6.11], [6.47, 1.6, 12.556], [1.408, 1.007, 9.766], [0.359, 4.674, 5.471], [9.95, 3.323, 10.614], [9.82, 3.483, 7.493], [7.334, 0.625, 11.614], [0.684, 6.24, 7.681], [7.737, 8.412, 11.814], [0.181, 1.954, 5.459], [3.672, 9.9, 7.762], [0.462, 7.065, 10.097], [10.15, 7.222, 5.482], [4.64, 3.775, 9.441], [7.643, 7.976, 5.56], [10.424, 5.898, 9.087], [6.54, 6.491, 7.358], [8.519, 3.264, 5.19], [4.727, 10.164, 10.165], [10.038, 7.979, 13.765], [5.299, 6.483, 8.37], [2.772, 0.63, 7.161], [6.536, 1.167, 14.101], [8.266, 9.828, 11.297], [7.267, 3.893, 7.412], [9.726, 9.904, 8.631], [3.656, 5.114, 11.935], [4.418, 3.445, 7.862], [9.18, 8.419, 5.987], [9.658, 9.838, 5.311], [4.358, 3.107, 6.291], [4.987, 6.878, 5.279], [2.139, 1.494, 8.389], [0.572, 9.103, 17.321], [1.559, 10.446, 6.319], [5.153, 5.468, 12.445], [0.732, 6.16, 6.051], [6.57, 6.749, 5.77], [5.203, 7.952, 9.011], [3.713, 6.039, 5.942], [9.44, 8.628, 7.606], [3.912, 6.239, 7.546], [5.014, 2.26, 9.99], [4.064, 9.092, 9.148], [2.751, 6.407, 11.533], [8.556, 4.02, 8.367], [9.779, 0.637, 7.555], [4.807, 1.17, 12.372], [0.947, 10.397, 13.8], [2.232, 6.563, 5.549], [0.299, 1.984, 10.364], [5.507, 5.191, 9.375], [9.693, 10.027, 12.054], [8.544, 3.21, 9.762], [0.286, 9.215, 12.917], [7.074, 5.351, 5.119], [8.817, 5.601, 8.69], [9.616, 3.513, 12.173], [9.993, 3.36, 5.882], [0.306, 4.548, 9.942], [3.019, 4.322, 13.222], [3.708, 4.437, 5.594], [0.652, 10.084, 9.434], [3.584, 1.677, 6.202], [1.638, 6.444, 15.629], [7.146, 3.866, 5.788], [3.549, 4.17, 10.59], [2.762, 8.354, 9.75], [8.527, 9.894, 9.691], [1.853, 7.557, 10.829], [5.812, 2.971, 5.558], [1.693, 9.614, 16.262], [0.692, 6.619, 21.828], [7.695, 6.618, 21.821], [4.195, 10.5, 20.35], [5.944, 2.664, 21.451], [7.694, 0.002, 20.352], [5.944, 4.135, 20.058], [9.446, 6.663, 19.865], [9.443, 2.664, 21.457], [6.678, 3.152, 12.273], [5.489, 7.053, 17.694], [9.64, 8.524, 16.735], [9.353, 4.39, 13.898], [5.946, 6.662, 19.865], [9.445, 4.135, 20.067], [1.882, 4.558, 14.765], [7.507, 8.486, 14.626], [4.177, 5.546, 18.324], [6.826, 4.308, 16.554], [7.695, 5.25, 20.348], [7.69, 3.812, 21.878], [5.788, 5.914, 16.174], [0.695, 5.252, 20.353], [4.711, 0.604, 14.791], [4.177, 0.871, 18.152], [5.269, 3.011, 16.928], [9.511, 6.526, 17.624], [0.918, 1.099, 15.299], [2.647, 4.236, 16.662], [7.882, 2.697, 17.441], [2.441, 1.415, 19.868], [2.443, 9.388, 20.067], [9.494, 1.536, 17.79], [0.439, 3.058, 14.719], [3.013, 1.612, 15.594], [0.692, 0.002, 20.354], [5.946, 1.412, 19.868], [6.123, 1.411, 17.797], [2.44, 6.666, 19.87], [0.55, 5.302, 18.207], [4.194, 5.25, 20.349], [3.698, 7.858, 17.123], [4.196, 6.617, 21.823], [7.152, 8.119, 17.484], [9.443, 9.386, 20.062], [4.195, 3.809, 21.876], [0.331, 10.37, 18.287], [5.945, 9.384, 20.061], [7.824, 9.454, 16.222], [9.536, 0.606, 15.987], [9.496, 5.866, 15.715], [0.694, 1.369, 21.828], [1.44, 8.564, 12.015], [2.932, 2.379, 17.511], [2.444, 2.664, 21.454], [7.383, 4.055, 14.664], [7.693, 9.06, 21.878], [0.691, 9.062, 21.879], [0.956, 7.723, 18.034], [7.852, 0.235, 18.195], [2.355, 6.202, 17.598], [2.443, 7.914, 21.455], [4.195, 9.059, 21.877], [0.694, 3.812, 21.881], [6.009, 0.101, 16.293], [7.694, 1.369, 21.827], [7.795, 5.42, 18.085], [4.193, 1.367, 21.822], [2.444, 4.136, 20.064], [9.444, 1.415, 19.871], [5.945, 7.912, 21.451], [9.443, 7.913, 21.451], [8.032, 5.849, 13.06], [0.446, 5.529, 13.674], [0.182, 6.688, 14.757], [6.599, 4.727, 13.027], [2.63, 0.995, 10.85], [3.127, 8.872, 16.037], [3.951, 9.397, 14.865], [8.223, 7.628, 13.288], [0.962, 2.085, 17.28]]}, "structure_after_r2SCAN": {"cell_angstrom": [10.5, 10.5, 27.0], "elements": "Si Si Si Si O Si O O O O O O O O Si O Si O O O O Si Si O Si O Si Si O Si O Si O O Si O O Si Si O Si O O O Si O Si O O O O O O O O Si O O O Si O O O O O O Si O O O Si O O O O Hf Hf Hf O O Hf O Hf O Hf O O Hf O O Hf Hf O O Hf Hf O O Hf Hf O O O O Hf O O Hf O Hf O O Hf O O O O O O O Hf O O O O Hf Hf O O O O O Hf Hf O O O O O O O O Hf Hf O O Be Al O Be O Al O", "tags": "101101010100101010011001100100000010100100011100110111110010110101011110122222222111122111122121111111221112212121212212111211212211122212122222111111111", "positions_angstrom": [[4.188, 1.092, 10.78], [0.029, 0.477, 6.11], [6.402, 1.779, 12.485], [1.372, 1.042, 9.759], [0.359, 4.674, 5.471], [9.921, 3.372, 10.607], [9.82, 3.483, 7.493], [7.214, 0.812, 11.491], [0.684, 6.24, 7.681], [7.54, 8.597, 11.659], [0.181, 1.954, 5.459], [3.672, 9.9, 7.762], [0.354, 7.168, 10.042], [10.15, 7.222, 5.482], [4.594, 3.821, 9.423], [7.643, 7.976, 5.56], [10.4, 5.932, 9.075], [6.54, 6.491, 7.358], [8.519, 3.264, 5.19], [4.685, 10.188, 10.174], [9.859, 8.185, 13.609], [5.299, 6.483, 8.37], [2.772, 0.63, 7.161], [6.464, 1.369, 14.033], [8.112, 9.995, 11.163], [7.267, 3.893, 7.412], [9.726, 9.904, 8.631], [3.519, 5.226, 11.829], [4.418, 3.445, 7.862], [9.18, 8.419, 5.987], [9.658, 9.838, 5.311], [4.358, 3.107, 6.291], [4.987, 6.878, 5.279], [2.139, 1.494, 8.389], [0.308, 9.38, 17.083], [1.559, 10.446, 6.319], [4.997, 5.643, 12.318], [0.732, 6.16, 6.051], [6.57, 6.749, 5.77], [5.175, 7.951, 9.024], [3.713, 6.039, 5.942], [9.44, 8.628, 7.606], [3.912, 6.239, 7.546], [4.924, 2.315, 10.01], [4.046, 9.1, 9.148], [2.577, 6.497, 11.491], [8.556, 4.02, 8.367], [9.779, 0.637, 7.555], [4.727, 1.266, 12.347], [0.779, 10.626, 13.608], [2.232, 6.563, 5.549], [0.299, 2.05, 10.365], [5.516, 5.196, 9.375], [9.538, 10.189, 11.911], [8.533, 3.21, 9.749], [0.137, 9.402, 12.774], [7.074, 5.351, 5.119], [8.817, 5.601, 8.69], [9.496, 3.578, 12.137], [9.993, 3.36, 5.882], [0.286, 4.609, 9.969], [2.892, 4.416, 13.106], [3.708, 4.437, 5.594], [0.616, 10.11, 9.465], [3.584, 1.677, 6.202], [1.448, 6.726, 15.388], [7.146, 3.866, 5.788], [3.441, 4.285, 10.48], [2.71, 8.407, 9.719], [8.44, 10.01, 9.577], [1.735, 7.67, 10.776], [5.812, 2.971, 5.558], [1.448, 9.888, 16.048], [0.42, 6.916, 21.578], [7.424, 6.916, 21.57], [3.923, 10.797, 20.1], [5.673, 2.962, 21.2], [7.423, 0.299, 20.102], [5.673, 4.432, 19.808], [9.175, 6.961, 19.615], [9.172, 2.962, 21.207], [6.523, 3.33, 12.155], [5.237, 7.344, 17.437], [9.382, 8.813, 16.486], [9.182, 4.601, 13.777], [5.674, 6.96, 19.615], [9.174, 4.433, 19.816], [1.696, 4.81, 14.575], [7.296, 8.685, 14.42], [3.927, 5.84, 18.077], [6.528, 4.567, 16.368], [7.424, 5.547, 20.097], [7.419, 4.11, 21.628], [5.522, 6.185, 15.932], [0.423, 5.549, 20.103], [4.479, 0.814, 14.529], [3.918, 1.095, 17.947], [4.971, 3.262, 16.737], [9.236, 6.836, 17.38], [0.708, 1.349, 15.088], [2.388, 4.494, 16.471], [7.608, 2.958, 17.195], [2.17, 1.713, 19.618], [2.172, 9.685, 19.816], [9.239, 1.817, 17.537], [0.25, 3.332, 14.591], [2.808, 1.839, 15.379], [0.421, 0.3, 20.103], [5.675, 1.71, 19.617], [5.855, 1.646, 17.551], [2.169, 6.964, 19.619], [0.281, 5.601, 17.968], [3.923, 5.548, 20.099], [3.449, 8.146, 16.882], [3.925, 6.914, 21.573], [6.931, 8.377, 17.233], [9.172, 9.684, 19.811], [3.924, 4.107, 21.626], [0.043, 10.641, 18.046], [5.674, 9.682, 19.811], [7.566, 9.742, 15.964], [9.3, 0.883, 15.74], [9.311, 6.132, 15.5], [0.422, 1.667, 21.578], [1.314, 8.715, 11.927], [2.705, 2.626, 17.29], [2.173, 2.961, 21.203], [7.17, 4.316, 14.514], [7.421, 9.358, 21.628], [0.42, 9.359, 21.628], [0.689, 8.004, 17.795], [7.598, 0.511, 17.944], [2.098, 6.483, 17.366], [2.172, 8.212, 21.204], [3.924, 9.356, 21.627], [0.423, 4.11, 21.63], [5.701, 0.295, 16.095], [7.423, 1.667, 21.577], [7.516, 5.698, 17.843], [3.922, 1.665, 21.572], [2.173, 4.434, 19.814], [9.172, 1.713, 19.621], [5.673, 8.21, 21.2], [9.172, 8.211, 21.201], [7.884, 6.042, 12.857], [0.253, 5.744, 13.468], [0.003, 6.917, 14.542], [6.457, 4.927, 12.865], [2.575, 1.007, 10.858], [2.862, 9.133, 15.796], [3.675, 9.644, 14.605], [8.045, 7.812, 13.119], [0.732, 2.328, 17.064]]}, "run_times": ["melt and quench of 2 cells with the learned potential PET-MAD, 64 runs (153 atoms): 2,022 to 5,559 s each on 4 vCPUs (AMD EPYC, Intel Xeon).", "r²SCAN relaxation, 128 runs (153 atoms): 87 to 717 s each on 16 vCPUs (AMD EPYC, Intel Xeon).", "HSE06 single point, 4 runs (153 atoms): 352 to 826 s each on 16 vCPUs (AMD EPYC, Intel Xeon)."]}